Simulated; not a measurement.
{"formula": "NiSi2", "space_group": "Fm-3m", "property": "plasma frequency and Fermi velocity", "method": {"name": "r²SCAN", "program": "The DFT code and BoltzTraP2 26.3.1", "known_error": "In our tests on 28 metals, its plasma frequencies missed the measured ones by 13% in the median and were mostly too high, most of all in the magnets Fe and FeSn, at 1.7 and 2.6 times the measured."}, "notes": ["BoltzTraP2 interpolated the bands from 165 irreducible k-points. The sums over the Fermi surface are at 300 K, without spin–orbit coupling. The plasma frequency is Drude's, unscreened. All electrons are taken to have one mean free path λ, which isn't calculated. Correlations that make electrons heavier are left out."], "values": {"plasma_frequency_eV": 5.46, "rms_fermi_velocity_1e5_m_per_s": 7.34, "resistivity_times_mean_free_path_1e-16_ohm_m2": 13.6}, "measured": ["The measured plasma energy is 4.6 eV (quoted by Blaber et al., arXiv:1001.4867, 2010).", "Measured: plasma energy 4.6 eV (Drude fit to optical constants)."], "structure": {"cell": {"a": 5.384}, "sites": [["Ni", "4a", 0, 0, 0], ["Si", "8c", 0.25, 0.25, 0.25]], "relaxed_in": "r²SCAN", "starting_structure": "a measured one from the Crystallography Open Database"}, "ground_state": {"method": "r²SCAN", "program": "dft", "energy_above_hull_meV_per_atom": 0, "magnetic_order": "none"}, "run_times": {"this_property": ["r²SCAN single point with band energies, 3 runs (3 atoms, 10×10×10 k-mesh): from 2 s (bands at 72 k-points) to 3 s (bands at 320 k-points) on 4 vCPUs (AMD EPYC), summing to 8 s.", "BoltzTraP2, band interpolation and Boltzmann transport, 2 runs (3 atoms, 4 bands): 7 s (72 irreducible k-points) and 9 s (165 irreducible k-points) on 4 vCPUs (Intel Xeon).", "Together these used 96 vCPU-seconds."]}}